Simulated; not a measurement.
{"formula": "SrNi2Ir", "space_group": "R-3m", "property": "optical response and colour of a metal", "method": {"name": "r²SCAN", "program": "dft", "known_error": "In our tests on 21 metals, its reflectance near 633 nm missed the measured one by 4 percentage points in the median, but by 19 to 28 in copper, TiN and AuAl₂, and in an earlier test by 38 in VN."}, "notes": ["The spectrum is that of independent particles, without local fields or spin–orbit coupling. The free electrons' damping isn't calculated, but taken as 0.1 eV. The transitions between bands are smeared by 0.1 eV, and their lifetimes, which would smooth peaks and dips, are left out.", "A reflectance is a flat surface's at normal incidence, and the colour is that of its mirror reflection in daylight. They and ε are means over polarisations. The film is free-standing and has that mean ε, and the sunlight is AM1.5G. The sphere is far smaller than the wavelength, and a value for a range is a mean over photon energy.", "These are the figures of the magnetic order that is given, and can change much with that order. The plasma energy and colour can be far off if the moments are false.", "The lowest plasmon is taken as the first energy at which ε₁ rises through zero with an ε₂ under 2, or under 5 if that zero is sharp. The strongest peak of energy loss can lie far higher.", "The remaining notes are on the crystal's structure and ground state.", "The magnetic orders were compared without spin–orbit coupling, which is strong on Ir, and can change which is lowest."], "caution": "The crystal's structure or ground state is in some doubt; see the notes after the results.", "values": {"unscreened_plasma_energy_of_free_electrons_eV": 3.47, "least_unscreened_plasma_energy_over_polarisations_eV": 1.65, "polarisation_of_plasmon_and_onset": "across c", "lowest_plasmon_eV": 7.5, "interband_onset_eV": null, "reflectance_percent": {"450 nm": 54, "550 nm": 56, "633 nm": 57, "650 nm": 57}, "permittivity_at_633_nm": {"ε1": -5.3, "ε2": 20}, "interband_ε2": {"0.5 eV": 30, "0.75 eV": 24, "1 eV": 23, "1.25 eV": 31, "1.5 eV": 33, "2 eV": 19, "3 eV": 9.8, "5 eV": 4.9}, "plasmonic_quality_−ε1/ε2_at_633_nm": 0.26, "colour_CIELAB": {"L*": 80, "a*": -1, "b*": 2, "C*": 3}, "sunlight_absorbed_by_an_opaque_piece_percent": 46, "daylight_through_a_10_nm_film_percent": 26, "width_of_hyperbolic_range_eV": 0.0, "absorption_of_a_small_sphere_in_water_um2_per_um3": {"400 to 700 nm": 12, "700 to 1350 nm": 3.1}, "mean_interband_ε2_from_800_to_2500_nm": 28}, "structure": {"cell": {"a": 4.166, "c": 15.464}, "sites": [["Sr", "3a", 0, 0, 0], ["Ni", "6c", 0, 0, 0.184], ["Ir", "3b", 0, 0, 0.5]], "relaxed_in": "r²SCAN", "starting_structure": "a calculated one from the Alexandria database"}, "ground_state": {"method": "r²SCAN", "program": "dft", "energy_above_hull_meV_per_atom": 23, "magnetic_order": "ferromagnetic", "kind_of_order_is_decided_in_this_method": false}, "notes_on_the_results": {"notes": ["The free electrons' plasma energy is 3.47 eV (4.1 across c and 1.6 along c). The plasmon is given for light polarised across c, where the crystal conducts best. That polarisation's ε₁ first rises through zero at 0.85 eV, but with an ε₂ of 34 that is too damped to count as a plasmon. The lowest zero that is sharp, or has little loss, is the plasmon at 7.50 eV. By axis, the lowest plasmons are: 7.50 eV (a zero at 0.85 eV is too damped) across c and none under 8 eV (a zero at 0.46 eV is too damped) along c.", "Up to 8 eV, the mean ε₂ of the transitions between bands has a local peak of 32 at 1.4 eV. For light polarised across c, the ε₂ of the transitions between bands is already over 1 at 0.3 eV, the lowest energy that is looked at, so no onset is given. A clear window, in which it stays under 1 just above the plasmon, is looked for only where the plasmon lies under 5 eV.", "At 633 nm, by axis, ε is −13 + 28i across c and 11 + 6.0i along c. Depending on the polarisation, it reflects 69% across c and 33% along c, a contrast of 36 points.", "The absorption of a small sphere of it in water has no strong, clear peak between 0.5 and 5 eV, but rises to 107 μm² per μm³ by 5 eV. The sphere's plasmon needs ε₁ near −3.5 and a small ε₂.", "From 1.50 eV to 4.36 eV, ε₁ is negative for one polarisation and positive for another, and that is the widest of several such stretches. But to count as hyperbolic it has to be larger in size than ε₂ in both, and no such range is 0.05 eV wide. Within that stretch it comes nearest at 3.44 eV, where ε is −6.9 + 8.8i across c and 8.6 + 11i along c.", "The remaining notes are on the crystal's structure and ground state.", "The magnetic order is undecided, since the lowest states are too close to rank with confidence. DFT often gives a metal weak moments that the real one lacks, so this one's may not be real."]}, "run_times": {"this_property": ["r²SCAN single point with independent-particle optics (4 atoms, 3,456 k-points, 44 empty bands, k·p interpolation between the k-points, spin-polarised): 4.6 min on 16 vCPUs (AMD EPYC)."]}}